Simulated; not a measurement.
{"formula": "Cs3PmAc2Se6", "space_group": "C2/m", "property": "band gap", "method": {"name": "HSE06, without phonons or spin–orbit coupling, but for the values that name the coupling", "program": "our DFT code", "known_error": "In our tests on six semiconductors with 4f electrons in the core, HSE06's gap was narrower than the measured one, mostly an edge of absorption, by 0.35 eV on average and by up to 0.6."}, "notes": ["HSE06's band edges were sought on its k-mesh, at points where the ground state's bands lie at or near their edges, and where its own levels pointed to a narrower gap. So a place that symmetry doesn't fix is usually taken from those bands, and is only rough.", "Real 4f levels can lie within the gap, and absorb light below it.", "Coordinates of k are in the reciprocal axes of the conventional cell.", "The remaining notes are on the crystal's structure and ground state.", "Pm is calculated as trivalent, with its 4f electrons held in the core, so their moment and levels are left out. Its PAW file is pslibrary's, regenerated with an added f projector that was set by agreement with VASP.", "The ground state's values with spin–orbit coupling are our DFT code's without it, plus the changes that VASP finds in r²SCAN, since our DFT code can't add it with our PAW files that hold 4f electrons in the core."], "caution": "The crystal's structure or ground state is in some doubt; see the notes after the results.", "values": {"band_gap_eV": 2.99, "gap_type": "indirect", "valence_top_at": "Γ", "conduction_bottom_at": "zone-boundary point k = (0, 1, 0)", "least_direct_gap_eV": 3.19, "least_direct_gap_at": "near k = (0.5, 0.37, −0.5)", "band_gap_with_spin_orbit_eV": 2.83, "least_direct_gap_with_spin_orbit_eV": 3.05}, "structure": {"cell": {"a": 7.803, "b": 13.514, "c": 8.742, "beta": 107.32}, "sites": [["Cs", "2a", 0, 0, 0], ["Cs", "4g", 0, 0.3312, 0], ["Pm", "2d", 0, 0.5, 0.5], ["Ac", "4h", 0, 0.1665, 0.5], ["Se", "4i", 0.2456, 0, 0.6968], ["Se", "8j", 0.2253, 0.3399, 0.6957]], "relaxed_in": "r²SCAN+rVV10", "starting_structure": "a calculated one from the Alexandria database"}, "ground_state": {"method": "r²SCAN+rVV10", "program": "our DFT code", "energy_above_hull_meV_per_atom": 6, "band_gap_eV": 2.5, "band_gap_with_spin_orbit_eV": 2.33, "magnetic_order_without_4f_moments": "none"}, "notes_on_the_results": {"notes": ["The gap with spin–orbit coupling is HSE06's, less the 0.16 eV that the coupling takes from the gap in VASP's r²SCAN on this structure. That is only an estimate, and may be too wide, since VASP's band edges weren't searched for. The least direct gap with it is estimated in the same way. The coupling can't be added in our DFT code, since our PAW files with 4f electrons in the core are only scalar-relativistic.", "The remaining notes are on the crystal's structure and ground state.", "The ground state's band edges weren't searched for again with spin–orbit coupling, so its gap with that may be too wide."]}, "run_times": {"this_property": ["Our DFT code, HSE06 single point with band energies (12 atoms, 3×3×3 k-mesh, bands at 7 k-points): 6.0 min on 32 vCPUs (Intel Xeon)."]}}